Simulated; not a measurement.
{"formula": "MgCdS2", "space_group": "R3m", "property": "effective masses", "method": {"name": "r²SCAN without spin–orbit coupling or phonons, as the bare bands' conductivity masses, averaged over each edge's carriers at 300 K", "program": "The DFT code and BoltzTraP2 26.3.1", "known_error": "In our tests against HSE06 with spin–orbit coupling, r²SCAN's mean masses were 8% off for the electrons of 12 semiconductors and 13% off for the holes of nine, which were mostly too light."}, "notes": ["A carrier's mass is the harmonic mean over directions.", "The distance to the next band is the least at one k-point, among the states within 0.1 eV of the edge.", "Spin–orbit coupling splits a degenerate valence top, and can make the holes' density-of-states mass lighter.", "The remaining notes are on the crystal's structure and ground state.", "The gap in r²SCAN is typically 20 to 30% too narrow, by our tests."], "values": {"electron_mass_mₑ": 0.23, "electron_masses_by_direction_mₑ": {"in the ab plane": 0.22, "along c": 0.24}, "electron_density_of_states_mass_mₑ": 0.22, "effective_density_of_conduction_states_at_300_K_per_cm3": 2.6e+18, "conduction_bottom_at": "Γ", "distance_to_the_next_conduction_band_eV": 2.05, "hole_mass_mₑ": 0.98, "hole_masses_by_direction_mₑ": {"in the ab plane": 0.7, "along c": 5.7}, "hole_density_of_states_mass_mₑ": 2.4, "effective_density_of_valence_states_at_300_K_per_cm3": 9.1e+19, "valence_top_at": "Γ", "distance_to_the_next_valence_band_eV": 0.0}, "structure": {"cell": {"a": 4.082, "c": 19.971}, "sites": [["Mg", "3a", 0, 0, 0], ["Cd", "3a", 0, 0, 0.4981], ["S", "3a", 0, 0, 0.3707], ["S", "3a", 0, 0, 0.8775]], "relaxed_in": "r²SCAN", "starting_structure": "a calculated one from the Alexandria database"}, "ground_state": {"method": "r²SCAN", "program": "dft", "energy_above_hull_meV_per_atom": 20, "magnetic_order": "none"}, "notes_on_the_results": {"notes": ["Two bands meet at the valence top."]}, "run_times": {"this_property": ["r²SCAN single point with band energies, 6 runs (4 atoms, 108 k-points): from 7 s (bands at 152 k-points) to 11 s (bands at 320 k-points) on 4 vCPUs (AMD EPYC), summing to 51 s.", "BoltzTraP2, band interpolation and Boltzmann transport (4 atoms, 4 bands, 622 irreducible k-points): 29 s on 4 vCPUs (AMD EPYC).", "Together these used 5.3 vCPU-minutes."]}}